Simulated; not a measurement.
{"formula": "Zr3TiO8", "space_group": "I-42m", "property": "refractive index and optical absorption", "method": {"name": "r²SCAN by independent particles, moved to HSE06's gap, without excitons, local fields, phonons or spin–orbit coupling", "program": "dft", "known_error": "In our tests on 54 crystals with direct gaps over 1.2 eV, it missed the refractive index measured below the gap by 3% on average, while Abbe numbers were about a quarter too high, and absorption near the edge was often only half the measured."}, "notes": ["The onsets share the error of HSE06's gap. In our tests on 35 oxides of early transition metals to which it gave over 4 eV, HSE06's gap was always wider than the measured one, mostly an edge of absorption, by 1.0 eV on average.", "Coordinates of k are in the reciprocal axes of the conventional cell.", "The remaining notes are on the crystal's structure and ground state.", "In a wide-gap oxide of Ti, V, Nb, Ta, Mo or W, the gap in r²SCAN is typically 0 to 15% below the measured edge of absorption, by our tests."], "values": {"refractive_index_at_long_wavelengths": 2.18, "electronic_permittivity": 4.77, "refractive_index_at_589_nm": 2.23, "refractive_index_at_589_nm_by_polarisation": {"across c": 2.27, "along c": 2.15}, "birefringence_at_long_wavelengths": 0.111, "birefringence_at_589_nm": 0.122, "abbe_number": 36, "onset_of_direct_absorption_at_1_per_μm_eV": 5.22, "onset_above_band_gap_eV": 0.09, "onset_of_direct_absorption_at_10_per_μm_eV": 5.36, "direct_absorption_at_589_nm_per_μm": 0, "efficiency_of_an_ideal_solar_cell_0.5_μm_thick_by_direct_absorption_percent": 0.0}, "structure": {"cell": {"a": 5.041, "c": 10.46}, "sites": [["Zr", "2a", 0, 0, 0], ["Zr", "4d", 0, 0.5, 0.25], ["Ti", "2b", 0, 0, 0.5], ["O", "8i", 0.2074, 0.2074, 0.157], ["O", "8i", 0.2222, 0.2222, 0.4084]], "relaxed_in": "r²SCAN", "starting_structure": "a calculated one from the Materials Project"}, "ground_state": {"method": "r²SCAN", "program": "dft", "energy_above_hull_meV_per_atom": 22, "magnetic_order": "none"}, "notes_on_the_results": {"notes": ["Every transition is moved up by 1.21 eV, which makes the least direct gap 5.20 eV, as in HSE06. The band gap in HSE06 is 5.13 eV, and without phonons nothing is absorbed between the two.", "The transition across r²SCAN's least direct gap, at the zone-boundary point k = (0, 0, 1), is weak: its Kane energy 2|p|²/m is 0.52 eV, as a mean over polarisations (0.78 across c and 0.00 along c). That is summed over the 2 transitions within about 0.03 eV of the lowest. The first transition at that point whose mean Kane energy is 1 eV or more lies 1.29 eV higher.", "Some polarisation reaches 1 per μm at 5.21 eV, and at 5.33 eV all of them do, a spread of 0.13 eV. By axis, it is first reached at 5.21 eV across c and 5.33 eV along c.", "Up to 12 eV, the mean ε₂, smoothed, has peaks of 5.8 at 7.0 eV, 8.4 at 8.0 eV and 7.6 at 9.9 eV."]}, "run_times": {"this_property": ["HSE06 single point with band energies (12 atoms, 75 k-points, bands at 6 k-points): 52 s on 16 vCPUs (AMD EPYC).", "r²SCAN single point with independent-particle optics, 2 runs (12 atoms, 128 k-points): 12 s (1 k-point for the optics, 40 empty bands) and 84 s (52 empty bands) on 4 vCPUs (AMD EPYC).", "Together these used 20 vCPU-minutes."]}}